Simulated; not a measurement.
{"formula": "Ag2CrO2(PO4)", "space_group": "C2/m", "property": "phonon spectrum", "method": {"name": "harmonic phonons by finite displacements in r²SCAN+U", "program": "Our DFT code for the forces and phonopy 4.13 for the interpolation, with our own scripts for the force constants and sums", "known_error": "In our tests of r²SCAN, 11 of 136 crystals with a measured structure had an imaginary mode, and in 7 crystals whose lowest mode was at 20i to 73i cm⁻¹, VASP's lay within 9 cm⁻¹ of it."}, "notes": ["The force constants are from frozen waves at 6 distinct wavevectors, on a superlattice that is at least 12 Å across.", "The LO–TO splitting is from Born charges and ε∞ found by perturbation theory in our DFT code with PBEsol+U, on the crystal as relaxed in PBEsol+U, with a U of 2.8 eV on Cr, so the longitudinal modes and the highest frequency are less sure than the rest.", "The optical frequencies at Γ are without the shift of the longitudinal modes.", "The zone's boundary is listed only where a wave doubles the cell.", "The dispersion's lines are in the reciprocal axes of the conventional cell, and run from Γ up to the wave that doubles the primitive cell. A point with * is interpolated, which is least sure for the lowest branches, and can make a real mode imaginary. At ζ = 0 the longitudinal modes have their shift for that direction.", "A negative frequency is an imaginary one.", "Wavevectors q are in the reciprocal axes of the conventional cell.", "The remaining notes are on the crystal's structure and ground state.", "r²SCAN+U can choose the wrong magnetic order, or give one to a crystal that really has none."], "caution": "Some of these results are doubtful; see the notes after them.", "structure": {"cell": {"a": 12.204, "b": 6.321, "c": 6.329, "beta": 91.32}, "sites": [["Ag", "8j", 0.1041, 0.2545, 0.1261], ["Cr", "4i", 0.1185, 0, 0.5791], ["P", "4i", 0.3458, 0, 0.3435], ["O", "4i", 0.0094, 0, 0.3038], ["O", "4i", 0.2123, 0, 0.7586], ["O", "4i", 0.2184, 0, 0.3237], ["O", "4i", 0.3937, 0, 0.1218], ["O", "8j", 0.116, 0.3044, 0.532]], "relaxed_in": "r²SCAN+U (U = 1 eV on Cr)", "starting_structure": "a calculated one from the Open Quantum Materials Database"}, "values": {"has_imaginary_modes": true, "most_imaginary_frequency_cm-1": -15, "most_imaginary_at": "q = (0, 0, 1/2)", "highest_frequency_cm-1": 1098, "optical_frequencies_at_gamma_cm-1": [-15, 21, 26, 45, 46, 52, 59, 60, 61, 101, 119, 133, 145, 156, 171, 187, 196, 197, 208, 221, 236, 244, 249, 254, 272, 284, 299, 327, 343, 357, 376, 386, 391, 401, 404, 431, 457, 457, 489, 515, 535, 570, 571, 604, 610, 653, 676, 879, 903, 934, 943, 998, 1002, 1004, 1005, 1044, 1052], "highest_longitudinal_frequency_at_gamma_cm-1": 1081, "frequencies_at_zone_boundary_cm-1": {"q = (0, 0, 1/2)": [-15, 22, 23, 26, 39, 48, 55, 58, 63, 82, 93, 111, 113, 123, 124, 142, 146, 163, 169, 186, 199, 202, 213, 233, 254, 255, 263, 277, 288, 296, 326, 338, 364, 373, 385, 390, 403, 418, 432, 458, 459, 486, 518, 536, 569, 569, 602, 622, 655, 672, 885, 901, 935, 941, 998, 1001, 1003, 1017, 1061, 1068], "q = (1, 0, 0)": [-14, 21, 23, 37, 46, 48, 48, 58, 71, 74, 75, 78, 109, 133, 143, 160, 162, 172, 179, 196, 196, 201, 212, 221, 229, 249, 256, 263, 274, 312, 324, 353, 367, 377, 378, 385, 399, 416, 418, 460, 461, 502, 527, 531, 567, 576, 598, 616, 679, 702, 900, 900, 933, 967, 997, 1000, 1004, 1035, 1036, 1066], "q = (1, 0, 1/2)": [-13, 22, 23, 29, 47, 48, 58, 67, 89, 97, 111, 115, 117, 124, 125, 127, 148, 175, 181, 184, 198, 206, 210, 235, 237, 240, 242, 264, 276, 324, 325, 358, 359, 382, 385, 385, 393, 416, 421, 459, 462, 506, 523, 528, 568, 572, 596, 615, 674, 690, 881, 906, 934, 953, 997, 1003, 1004, 1006, 1064, 1067], "q = (1/2, 1/2, 1/2)": [8, 20, 40, 40, 41, 43, 44, 50, 64, 84, 96, 102, 122, 131, 140, 149, 157, 174, 185, 193, 196, 210, 220, 247, 248, 258, 270, 278, 287, 318, 334, 346, 353, 383, 392, 403, 413, 416, 442, 452, 478, 491, 520, 534, 558, 559, 614, 623, 668, 669, 879, 903, 938, 943, 997, 998, 1024, 1047, 1048, 1081], "q = (1/2, 1/2, 0)": [13, 27, 39, 40, 41, 43, 50, 56, 90, 92, 101, 111, 118, 134, 138, 147, 163, 167, 175, 179, 198, 203, 208, 235, 236, 263, 276, 276, 286, 328, 335, 342, 352, 388, 391, 406, 413, 415, 446, 450, 480, 488, 518, 535, 558, 566, 614, 624, 672, 675, 884, 902, 939, 945, 996, 999, 1020, 1041, 1048, 1096]}, "dispersion_cm-1": {"(ζ, 0, 0)": {"ζ = 0": [-15, 0, 0, 0, 21, 26, 45, 52, 59, 60, 60, 66, 101, 119, 133, 156, 163, 171, 187, 196, 197, 208, 224, 236, 249, 250, 255, 272, 284, 310, 327, 343, 357, 376, 386, 391, 401, 404, 431, 457, 457, 489, 519, 535, 570, 571, 604, 611, 676, 700, 895, 903, 934, 962, 998, 1002, 1004, 1021, 1052, 1063], "ζ = 1/4*": [-15, 11, 14, 22, 25, 28, 47, 53, 58, 62, 64, 70, 99, 117, 136, 156, 162, 172, 188, 194, 197, 207, 223, 233, 246, 252, 255, 269, 289, 304, 327, 347, 356, 377, 386, 392, 398, 407, 429, 457, 458, 491, 518, 537, 568, 573, 602, 613, 677, 700, 895, 903, 934, 962, 998, 1002, 1004, 1023, 1051, 1063], "ζ = 1/2*": [-15, 20, 23, 25, 36, 38, 49, 55, 57, 65, 74, 80, 105, 113, 139, 153, 162, 175, 187, 189, 199, 203, 219, 228, 242, 254, 254, 264, 291, 298, 327, 354, 355, 377, 385, 392, 394, 411, 425, 459, 459, 496, 518, 538, 566, 576, 600, 615, 677, 701, 895, 902, 933, 965, 997, 1002, 1003, 1026, 1046, 1065], "ζ = 1": [-14, 21, 23, 37, 46, 48, 48, 58, 71, 74, 75, 78, 109, 133, 143, 160, 162, 172, 179, 196, 196, 201, 212, 221, 229, 249, 256, 263, 274, 312, 324, 353, 367, 377, 378, 385, 399, 416, 418, 460, 461, 502, 527, 531, 567, 576, 598, 616, 679, 702, 900, 900, 933, 967, 997, 1000, 1004, 1035, 1036, 1066]}, "(0, ζ, 0)": {"ζ = 0": [-15, 0, 0, 0, 21, 28, 45, 46, 53, 59, 60, 61, 101, 119, 133, 145, 156, 171, 187, 196, 197, 208, 221, 236, 244, 249, 255, 275, 284, 299, 341, 343, 357, 376, 386, 401, 404, 430, 457, 457, 468, 489, 515, 535, 571, 571, 604, 610, 653, 676, 879, 903, 934, 943, 998, 1004, 1005, 1044, 1052, 1081], "ζ = 1/12*": [-15, 12, 14, 23, 23, 37, 46, 48, 55, 59, 61, 67, 102, 122, 135, 145, 156, 169, 186, 192, 194, 212, 220, 236, 242, 249, 259, 276, 283, 299, 341, 342, 357, 375, 386, 402, 407, 431, 457, 458, 466, 489, 515, 535, 570, 570, 606, 611, 653, 676, 879, 903, 934, 943, 996, 1004, 1008, 1044, 1051, 1083], "ζ = 1/2*": [4, 29, 39, 40, 41, 43, 51, 56, 90, 94, 102, 116, 117, 133, 138, 153, 154, 171, 172, 176, 192, 207, 210, 234, 246, 258, 268, 284, 285, 325, 338, 342, 351, 386, 388, 409, 413, 418, 444, 454, 479, 487, 524, 531, 560, 565, 614, 627, 665, 675, 884, 901, 935, 949, 997, 998, 1020, 1041, 1048, 1097], "ζ = 1": [-14, 21, 23, 37, 46, 48, 48, 58, 71, 74, 75, 78, 109, 133, 143, 160, 162, 172, 179, 196, 196, 201, 212, 221, 229, 249, 256, 263, 274, 312, 324, 353, 367, 377, 378, 385, 399, 416, 418, 460, 461, 502, 527, 531, 567, 576, 598, 616, 679, 702, 900, 900, 933, 967, 997, 1000, 1004, 1035, 1036, 1066]}, "(0, 0, ζ)": {"ζ = 0": [-15, 0, 0, 0, 21, 26, 45, 48, 52, 59, 60, 66, 101, 119, 133, 146, 156, 171, 191, 196, 197, 208, 227, 236, 244, 249, 255, 272, 284, 300, 327, 343, 357, 376, 386, 391, 401, 414, 431, 457, 458, 489, 515, 535, 570, 571, 604, 617, 654, 676, 890, 903, 934, 944, 998, 1002, 1004, 1012, 1052, 1064], "ζ = 1/6*": [-15, 17, 19, 22, 32, 37, 44, 51, 52, 64, 66, 71, 110, 117, 132, 144, 157, 164, 193, 193, 196, 207, 221, 236, 246, 253, 255, 273, 285, 299, 327, 342, 358, 376, 386, 391, 402, 415, 431, 458, 458, 488, 516, 535, 569, 570, 603, 618, 654, 675, 888, 902, 934, 943, 998, 1002, 1004, 1014, 1055, 1065], "ζ = 1/4*": [-15, 21, 22, 23, 38, 40, 50, 53, 55, 69, 73, 82, 114, 118, 129, 142, 155, 161, 190, 191, 197, 205, 217, 235, 249, 255, 257, 275, 286, 298, 326, 340, 360, 375, 386, 391, 402, 416, 432, 458, 458, 488, 517, 535, 569, 570, 603, 619, 655, 674, 887, 902, 934, 942, 998, 1002, 1003, 1015, 1057, 1066], "ζ = 1/2": [-15, 22, 23, 26, 39, 48, 55, 58, 63, 82, 93, 111, 113, 123, 124, 142, 146, 163, 169, 186, 199, 202, 213, 233, 254, 255, 263, 277, 288, 296, 326, 338, 364, 373, 385, 390, 403, 418, 432, 458, 459, 486, 518, 536, 569, 569, 602, 622, 655, 672, 885, 901, 935, 941, 998, 1001, 1003, 1017, 1061, 1068]}}, "density_of_states": {"bin_width_cm-1": 100, "percent_of_modes": [17, 17, 14, 11, 10, 7, 6, 0, 2, 8, 7], "percent_imaginary": 1.1}, "mean_frequency_cm-1": null, "zero_point_energy_meV_per_atom": null, "vibrational_entropy_J_per_K_mol_atoms": null, "isochoric_heat_capacity_J_per_K_mol_atoms": null}, "ground_state": {"method": "r²SCAN+U", "program": "our DFT code", "energy_above_hull_meV_per_atom": 61, "magnetic_order": "ferromagnetic", "kind_of_order_is_decided_in_this_method": false}, "notes_on_the_results": {"notes": ["There are imaginary modes at 4 of the 6 wavevectors that were calculated. The lowest calculated mode is 15i cm⁻¹ at q = (0, 0, 1/2). It has 100% of its kinetic energy on Ag, and moves the atoms mostly along a. Ag moves furthest. So the crystal would probably distort at 0 K, unless zero-point motion prevents it. Heat can make such a structure stable, which harmonic phonons can't show.", "The sums over the modes don't count as values, since they need every mode to be real. With every imaginary mode, which is 1.1% of all, taken as a real one of the same size, the sums over the zone give a mean frequency of 397 cm⁻¹, a zero-point energy of 73.9 meV per atom, and at 298 K an entropy of 24.2 and a heat capacity of 18.1 J/(K·mol of atoms). The lowest gap in the spectrum runs from 506 to 513 cm⁻¹.", "The forces are those of its calculated ferromagnetic order at 0 K.", "The remaining notes are on the crystal's structure and ground state.", "The magnetic order is undecided, since the lowest states are too close to rank with confidence.", "The gap depends on the order: in r²SCAN+U and on the same k-points, another state, with opposed spins and no net moment, has a gap that is 0.25 eV wider.", "In our tests on oxides of tetravalent or pentavalent Cr, so narrow a gap in r²SCAN with a U was typically a quarter of HSE06's. So it may be several times too narrow, though the only one that we could set against measurement was too wide."]}, "run_times": {"this_property": ["Our DFT code, r²SCAN+U single point, 156 runs (spin-polarised): from 48 s (20 atoms, 256 k-points) to 9.3 min (40 atoms, 128 k-points) on 16 vCPUs, summing to 10 h.", "Our DFT code, PBEsol+U single point, 4 runs (20 atoms, spin-polarised): from 13 s (24 k-points, light settings) to 25 s (36 k-points) on 4 vCPUs (Intel Xeon), summing to 70 s.", "Our DFT code, PBEsol+U single point, 2 runs (20 atoms, spin-polarised): 27 s (192 k-points) and 27 s (144 k-points) on 16 vCPUs (Intel Xeon).", "Our DFT code, PBEsol+U search for the lowest filling of the orbitals, 2 runs (20 atoms, 18 k-points, spin-polarised, light settings): 18 to 82 s each on 4 vCPUs (Intel Xeon).", "Our DFT code, PBEsol+U relaxation (20 atoms, 90 k-points, spin-polarised, 9 steps): 17 s on 16 vCPUs (AMD EPYC).", "Our DFT code, PBEsol+U single point with band energies, 2 runs (20 atoms, 144 k-points, spin-polarised): 13 s (bands at 51 k-points) and 55 s (bands at 141 k-points) on 16 vCPUs.", "Our DFT code, PBEsol+U DFPT permittivity and Born charges with their ground state (20 atoms, 144 k-points, further k-points of its own for the field's response, spin-polarised): 5.6 min on 16 vCPUs (Intel Xeon).", "phonopy, phonon spectrum and thermal properties from given force constants (20 atoms): 10 s on 4 vCPUs (AMD EPYC).", "phonopy, phonon density of states from given force constants (20 atoms): 5 s on 4 vCPUs (AMD EPYC).", "phonopy, phonon dispersion from given force constants (20 atoms): 2 s on 4 vCPUs (AMD EPYC).", "Together these used 165 vCPU-hours."]}}